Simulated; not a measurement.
{"formula": "RbF", "space_group": "Fm-3m", "property": "orbital make-up of the electronic states", "method": {"name": "r²SCAN, with Löwdin's projections of the states", "program": "our DFT code", "known_error": "In our tests on 61 crystals, our DFT code and VASP agreed within 0.05 eV on a centre and 1 point on a share nine times in ten, but another choice of orbitals often changes a share by 10 to 60% of itself, and typically moves a centre by 0.1 eV, or by 0.3 for an early metal's d and 0.7 for a metal's p."}, "notes": ["Our DFT code projects the states on free atoms' orbitals, made orthogonal by Löwdin's method, and our own script averages over energy, so counts and shares are approximate.", "A shell's centre is the mean energy of the middle 80% of its filled states, over all its element's atoms, and its marks are the means around their 10% and 90% points. Its count includes its share of the bonds, so a formally empty shell has one too.", "What a shell has below the lowest energy that is counted, as in the 2s bands of N, O and F, is left out, so its count can be short.", "Energies are from the valence-band top, and states are counted down to −12 eV, or −17 for Rb 4p. A shell may have gaps between its marks, so its centre is a mean and needn't be a level. Weight in a distant band can pull a mark far out, and the centre too.", "The shares of the highest filled and the lowest empty state are means over any states that are degenerate with them. Those within 0.3 eV can differ, since a flatter band nearby can outweigh that state.", "These states are calculated without spin–orbit coupling, which would split Rb 4p.", "The remaining notes are on the crystal's structure and ground state.", "The gap of a halide in r²SCAN is typically 25 to 35% too narrow, by our tests."], "caution": "Some of these results are doubtful; see the notes after them.", "structure": {"cell": {"a": 5.635}, "sites": [["Rb", "4a", 0, 0, 0], ["F", "4b", 0.5, 0.5, 0.5]], "relaxed_in": "r²SCAN", "starting_structure": "a measured one from the Crystallography Open Database"}, "values": {"filled_shells": {"Rb 4p": {"electrons_per_atom": 6.0, "centre_eV": -7.35, "lower_mark_eV": -7.7, "upper_mark_eV": -7.1}, "F 2p": {"electrons_per_atom": 5.8, "centre_eV": -0.29, "lower_mark_eV": -0.6, "upper_mark_eV": -0.1}}, "shares_within_0.3_eV_of_the_valence_band_top_percent": {"F 2p": 96, "the rest": 4}, "shares_within_0.3_eV_of_the_conduction_band_bottom_percent": {"F 2p": 1, "the rest": 99}, "shares_of_the_highest_filled_state_percent": {"F 2p": 94, "the rest": 6}, "shares_of_the_lowest_empty_state_percent": {"the rest": 100}}, "ground_state": {"method": "r²SCAN", "program": "our DFT code", "energy_above_hull_meV_per_atom": 0, "magnetic_order": "none"}, "notes_on_the_results": {"notes": ["The highest energy at which Rb 4p holds most of the states is −7.04 eV, and the next band begins 6.30 eV above that.", "The rest of the states lies in shells that aren't named, such as most elements' outer s, or in no orbital, as between the atoms. At the conduction-band bottom it is so large that the named shells are a poor description. Most metals' empty p shells aren't projected on, so their neighbours' counts and shares take in part of that weight."]}, "run_times": {"this_property": ["Our DFT code, r²SCAN single point with density of states (2 atoms, 8×8×8 k-mesh, 17×17×17 k-mesh for the density of states): 3 s on 4 vCPUs (AMD EPYC)."]}}